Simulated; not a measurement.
{"material": "TaAl₃ on ZnO(0001)", "family": "contacts to zinc oxide and gallium oxide", "design": {"semiconductor": "ZnO", "face": "(0001)", "contact": "TaAl3"}, "name": "TaAl₃ on ZnO(0001)", "semiconductor": "ZnO", "semiconductor_face": "(0001)", "contact": "TaAl3", "contact_structure": "relaxed from COD 4312726", "contact_space_group": "I4/mmm", "spin": "none, so any magnetic order is left out", "terminating_element": null, "segregated_element": null, "method": "Periodic cells of alternating semiconductor and contact, each with two interfaces and its own orientation of the contact, which takes the strain. The learned potential PET-MAD chose each cell's endings and arrangement. Our DFT code then relaxed all but the semiconductor's middle in r²SCAN (PAW, 480 eV). A barrier joins r²SCAN's Fermi level to the bulk's HSE06 band edges through the electrostatic potential in that middle, with spin–orbit coupling in the valence edge. It is the named face's, and the interface energy is the mean of that face's and the opposite one's. The interface energy is against the bulk semiconductor and the strained contact, whose strain energy is the learned potential's, at the chemical potentials given, which are in the middle of any range that is left free, and against the pure element for any added atoms. That with no reservoir has each cell at the potentials that favour it least, of those that the two crystals allow. A relaxation has settled once its forces are under 0.12 eV/Å and the next step promises under 0.03 eV, or once they are under 0.35 eV/Å and two steps have gained under 0.03 eV.", "check_against_measurements": {"summary": "This method failed its comparison with measurements on such contacts. Against published electron barriers of 28 contacts on ZnO and β-Ga₂O₃, it was 0.57 eV off (root mean square), and 0.28 eV too low on average. The difference between two contacts was 0.75 eV off, which is worse than the 0.25 eV of predicting none, as it makes barriers vary with the metal far more than measured ones do. Compounds and interface energies are unchecked. That comparison came before the search was made to favour stoichiometric faces, and a rerun of most of its cases was still worse than predicting none. The calculated gaps of ZnO and β-Ga₂O₃ are only 2.50 and 4.19 eV, against a measured 3.35 (as quoted in Allen's thesis, University of Canterbury, 2008) and 4.88 (as quoted by Mock et al., Physical Review B 96, 245205, 2017), so hole barriers are probably too low. So these values are this method's, and aren't known to be a real contact's.", "properties": {}}, "notes": ["on this polar face the barrier is rough, as the potential's slope in the semiconductor's middle is followed in a straight line to the face", "every interface is clean and at 0 K; the search lets the outer 3 to 4 Å of each crystal mix, which for a reactive metal can take up most or all of the contact, as that may be only 11 Å thick", "the search is short and can miss the lowest arrangement, and the barriers have no image lowering or band bending", "the k-mesh is shifted to leave out the zone's centre, so states at a band's very edge aren't sampled; a negative barrier means that the Fermi level lies in the band, and its size is rough", "VASP supplied the band edges' small steps from the k-mesh to the true extrema, and the spin–orbit shift", "in choosing the cells, any more or less O than a stoichiometric face has was priced at whichever end of the semiconductor's range of chemical potentials favours it least", "the search could add or remove outer atoms, so the element that meets the contact needn't be the one that usually ends this face"], "caution": "Some of these results are doubtful; see the notes after them.", "electron_barrier_eV": 0.15, "hole_barrier_eV": 2.35, "hse06_band_gap_eV": 2.5, "interface_energy_J_per_m2": -2.69, "interface_energy_with_no_reservoir_J_per_m2": -0.14, "values_are": "means over the cells", "cells_without_a_result": 0, "barrier_standard_error_eV": 0.22, "barrier_standard_error_is": "from these cells' scatter", "chemical_potentials_against_the_elements_eV": {"Zn": -1.64, "O": -1.64, "Ta": -0.74, "Al": -0.25}, "cells": [{"contact_face": "(001)", "contact_strains_percent": [3.4, -0.5], "area_angstrom2": 45.4, "formula": "Al32O48Ta9Zn40", "electron_barrier_eV": 0.36, "hole_barrier_eV": 2.14, "interface_energy_J_per_m2": -2.74, "rough_electron_barrier_at_the_opposite_face_eV": -0.44, "depth_of_the_deepest_atom_whose_bonding_differs_from_the_bulks_angstrom": 5.1, "k_mesh": [6, 4, 1], "largest_force_eV_per_angstrom": 0.103, "relaxation_settled": true, "thickest_mixed_layer_angstrom": 1.2, "contact_atoms": 41, "contact_atoms_over_3.6_angstrom_from_the_semiconductors": 21, "structure_from_the_learned_potential": {"lattice_angstrom": [[0.0, 5.61, 0.0], [-8.097, -2.805, 0.0], [-3.18, -2.922, 37.86]], "species": ["Ta", "Ta", "Ta", "Al", "Al", "Al", "O", "Al", "Al", "Al", "Al", "O", "O", "O", "O", "O", "O", "Zn", "Zn", "Zn", "Zn", "Zn", "O", "O", "O", "O", "O", "Zn", "Zn", "Zn", "Zn", "Zn", "O", "O", "O", "O", "O", "Zn", "Zn", "Zn", "Zn", "Zn", "O", "O", "O", "O", "O", "Zn", "Zn", "Zn", "Zn", "Zn", "O", "O", "O", "O", "O", "Zn", "Zn", "Zn", "Zn", "Zn", "O", "O", "O", "O", "O", "Zn", "Zn", "Zn", "Zn", "Zn", "O", "O", "O", "O", "O", "Zn", "Zn", "Zn", "Zn", "Zn", "Zn", "Zn", "Zn", "Zn", "O", "O", "O", "O", "Zn", "O", "Al", "O", "Al", "O", "O", "O", "O", "O", "Al", "Al", "Al", "Al", "Al", "Al", "Ta", "Al", "Al", "Ta", "Ta", "Al", "Al", "Al", "Al", "Al", "Al", "Ta", "Ta", "Ta", "Al", "Al", "Al", "Al", "Al", "Al", "Al", "Al", "Al"], "cartesian_positions_angstrom": [[-4.317, -1.499, -14.949], [-6.988, 1.282, -14.842], [-1.677, 1.09, -14.837], [-4.31, 1.367, -14.816], [-7.071, -1.495, -14.682], [-1.6, 3.906, -14.65], [-4.529, -0.961, -12.77], [-0.148, 5.556, -12.682], [-3.026, 0.084, -12.653], [-5.302, 2.894, -12.65], [-6.206, -0.001, -12.583], [-6.836, -1.716, -12.612], [-4.922, 2.766, -10.878], [-3.17, 0.067, -10.836], [-0.095, 5.534, -10.845], [-6.386, 0.068, -10.782], [-1.609, 2.82, -10.655], [-0.018, 1.878, -10.196], [-3.21, 1.94, -10.142], [-4.771, -0.946, -10.128], [-6.542, 1.897, -10.066], [-1.64, 4.612, -10.049], [-8.065, -0.948, -8.211], [-4.839, -0.941, -8.195], [-3.264, 1.871, -8.177], [-6.485, 1.88, -8.147], [-1.626, 4.692, -8.108], [-1.605, 2.784, -7.546], [-6.473, -0.012, -7.522], [-0.008, 0.021, -7.481], [-4.855, 2.807, -7.49], [-3.246, 0.02, -7.485], [-6.476, 0.001, -5.563], [-3.244, 0.004, -5.533], [-4.858, 2.81, -5.54], [0.001, 0.004, -5.528], [-1.616, 2.801, -5.571], [-0.001, 1.877, -4.895], [-4.864, -0.931, -4.89], [-6.477, 1.866, -4.894], [-1.622, 4.665, -4.9], [-3.231, 1.877, -4.895], [0.0, 1.87, -2.929], [-4.858, -0.935, -2.929], [-6.478, 1.87, -2.929], [-1.619, 4.675, -2.929], [-3.239, 1.87, -2.929], [-6.478, 0.0, -2.296], [-3.239, 0.0, -2.296], [-4.858, 2.805, -2.296], [0.0, 0.0, -2.296], [-1.619, 2.805, -2.296], [-6.478, 0.0, -0.316], [-3.239, 0.0, -0.316], [-4.858, 2.805, -0.316], [0.0, 0.0, -0.316], [-1.619, 2.805, -0.316], [0.0, 1.87, 0.316], [-4.858, -0.935, 0.316], [-6.478, 1.87, 0.316], [-1.619, 4.675, 0.316], [-3.239, 1.87, 0.316], [0.0, 1.87, 2.296], [-4.858, -0.935, 2.296], [-6.478, 1.87, 2.296], [-1.619, 4.675, 2.296], [-3.239, 1.87, 2.296], [-6.478, 0.0, 2.929], [-3.239, 0.0, 2.929], [-4.858, 2.805, 2.929], [0.0, 0.0, 2.929], [-1.619, 2.805, 2.929], [-6.493, -0.05, 4.922], [-3.285, 0.061, 4.892], [-4.864, 2.763, 4.972], [-0.016, -0.007, 4.934], [-1.553, 2.873, 4.883], [-0.008, 1.858, 5.574], [-4.861, -0.935, 5.5], [-6.523, 1.804, 5.503], [-1.684, 4.734, 5.647], [-3.145, 1.929, 5.626], [-4.812, 2.562, 7.646], [-3.026, -0.32, 7.783], [-0.29, 5.316, 7.762], [-1.874, 2.505, 7.774], [-4.862, -1.118, 7.537], [-8.134, -1.12, 7.632], [-6.603, 1.667, 7.567], [-3.81, 1.297, 8.757], [-6.492, -0.224, 8.28], [-1.522, 4.134, 8.94], [-4.613, 1.08, 10.269], [-5.907, -0.08, 10.422], [-1.221, 4.008, 10.652], [-5.268, 2.45, 11.199], [-0.433, 2.511, 11.176], [-8.371, -2.993, 11.218], [-3.139, 1.073, 11.387], [-2.789, 3.985, 11.487], [-1.239, 1.156, 12.007], [-6.834, -0.189, 11.983], [-6.763, 2.476, 12.252], [-3.799, 2.714, 12.296], [-3.35, -0.319, 12.662], [-7.567, -1.678, 14.367], [-4.836, -1.661, 14.518], [-4.821, 1.147, 14.522], [-2.077, 3.891, 14.598], [-2.112, 1.107, 14.628], [-7.466, 1.104, 14.558], [-6.172, 2.523, 16.623], [-3.47, -0.288, 16.666], [-0.752, 2.501, 16.66], [-6.166, -0.29, 16.625], [-3.475, 2.519, 16.667], [-0.753, -0.28, 16.654], [-2.122, 3.921, 18.795], [-7.508, -1.689, 18.762], [-4.809, 1.102, 18.776], [-7.512, 1.117, 18.778], [-4.813, -1.701, 18.786], [-2.114, 1.116, 18.804], [-0.763, -0.251, 20.91], [-6.155, -0.293, 20.908], [-3.473, 2.49, 20.937], [-0.766, 2.56, 20.908], [-6.154, 2.495, 20.896], [-3.466, -0.302, 20.956]]}, "structure_relaxed_in_r2scan": {"lattice_angstrom": [[0.0, 5.61, 0.0], [-8.097, -2.805, 0.0], [-3.211, -2.976, 37.863]], "species": ["Ta", "Ta", "Ta", "Al", "Al", "Al", "O", "Al", "Al", "Al", "Al", "O", "O", "O", "O", "O", "O", "Zn", "Zn", "Zn", "Zn", "Zn", "O", "O", "O", "O", "O", "Zn", "Zn", "Zn", "Zn", "Zn", "O", "O", "O", "O", "O", "Zn", "Zn", "Zn", "Zn", "Zn", "O", "O", "O", "O", "O", "Zn", "Zn", "Zn", "Zn", "Zn", "O", "O", "O", "O", "O", "Zn", "Zn", "Zn", "Zn", "Zn", "O", "O", "O", "O", "O", "Zn", "Zn", "Zn", "Zn", "Zn", "O", "O", "O", "O", "O", "Zn", "Zn", "Zn", "Zn", "Zn", "Zn", "Zn", "Zn", "Zn", "O", "O", "O", "O", "Zn", "O", "Al", "O", "Al", "O", "O", "O", "O", "O", "Al", "Al", "Al", "Al", "Al", "Al", "Ta", "Al", "Al", "Ta", "Ta", "Al", "Al", "Al", "Al", "Al", "Al", "Ta", "Ta", "Ta", "Al", "Al", "Al", "Al", "Al", "Al", "Al", "Al", "Al"], "cartesian_positions_angstrom": [[-4.295, -1.445, -14.933], [-6.97, 1.326, -14.796], [-1.697, 1.09, -14.73], [-4.313, 1.398, -14.81], [-7.064, -1.446, -14.72], [-1.584, 3.914, -14.642], [-4.558, -0.94, -12.747], [-0.152, 5.55, -12.653], [-3.024, 0.044, -12.637], [-5.325, 2.944, -12.66], [-6.248, 0.019, -12.572], [-6.876, -1.683, -12.636], [-4.921, 2.744, -10.901], [-3.166, 0.036, -10.823], [-0.078, 5.531, -10.815], [-6.396, 0.049, -10.761], [-1.607, 2.821, -10.675], [-0.028, 1.871, -10.199], [-3.197, 1.922, -10.176], [-4.777, -0.958, -10.137], [-6.533, 1.884, -10.064], [-1.631, 4.606, -10.037], [-8.068, -0.955, -8.207], [-4.84, -0.952, -8.2], [-3.264, 1.864, -8.194], [-6.481, 1.873, -8.141], [-1.624, 4.686, -8.093], [-1.611, 2.775, -7.551], [-6.472, -0.02, -7.528], [-0.002, 0.015, -7.48], [-4.848, 2.8, -7.496], [-3.248, 0.016, -7.495], [-6.475, -0.004, -5.562], [-3.246, 0.001, -5.536], [-4.857, 2.805, -5.54], [0.002, -0.0, -5.523], [-1.617, 2.795, -5.572], [-0.0, 1.875, -4.897], [-4.863, -0.935, -4.893], [-6.475, 1.862, -4.897], [-1.623, 4.662, -4.905], [-3.231, 1.872, -4.897], [0.0, 1.87, -2.929], [-4.858, -0.935, -2.929], [-6.478, 1.87, -2.929], [-1.619, 4.675, -2.929], [-3.239, 1.87, -2.929], [-6.478, 0.0, -2.296], [-3.239, 0.0, -2.296], [-4.858, 2.805, -2.296], [0.0, 0.0, -2.296], [-1.619, 2.805, -2.296], [-6.478, 0.0, -0.316], [-3.239, 0.0, -0.316], [-4.858, 2.805, -0.316], [0.0, 0.0, -0.316], [-1.619, 2.805, -0.316], [0.0, 1.87, 0.316], [-4.858, -0.935, 0.316], [-6.478, 1.87, 0.316], [-1.619, 4.675, 0.316], [-3.239, 1.87, 0.316], [0.0, 1.87, 2.296], [-4.858, -0.935, 2.296], [-6.478, 1.87, 2.296], [-1.619, 4.675, 2.296], [-3.239, 1.87, 2.296], [-6.478, 0.0, 2.929], [-3.239, 0.0, 2.929], [-4.858, 2.805, 2.929], [0.0, 0.0, 2.929], [-1.619, 2.805, 2.929], [-6.491, -0.037, 4.913], [-3.277, 0.07, 4.881], [-4.867, 2.777, 4.928], [-0.008, 0.001, 4.91], [-1.554, 2.882, 4.874], [-0.008, 1.861, 5.577], [-4.856, -0.932, 5.508], [-6.513, 1.821, 5.518], [-1.674, 4.739, 5.656], [-3.151, 1.936, 5.643], [-4.737, 2.567, 7.646], [-3.01, -0.264, 7.757], [-0.276, 5.337, 7.796], [-1.854, 2.609, 7.743], [-4.858, -1.111, 7.531], [-8.12, -1.098, 7.628], [-6.566, 1.701, 7.565], [-3.839, 1.241, 8.777], [-6.474, -0.199, 8.264], [-1.378, 4.1, 9.003], [-4.617, 1.062, 10.289], [-5.904, -0.092, 10.465], [-1.152, 3.986, 10.715], [-5.267, 2.451, 11.192], [-0.387, 2.492, 11.278], [-8.334, -2.996, 11.293], [-3.157, 1.076, 11.407], [-2.747, 3.975, 11.503], [-1.217, 1.142, 12.085], [-6.777, -0.203, 12.058], [-6.724, 2.462, 12.289], [-3.802, 2.723, 12.276], [-3.336, -0.323, 12.656], [-7.573, -1.684, 14.463], [-4.894, -1.644, 14.463], [-4.814, 1.155, 14.548], [-2.094, 3.866, 14.628], [-2.112, 1.066, 14.644], [-7.454, 1.108, 14.574], [-6.194, 2.51, 16.646], [-3.488, -0.29, 16.683], [-0.759, 2.495, 16.68], [-6.182, -0.274, 16.657], [-3.491, 2.506, 16.689], [-0.77, -0.299, 16.69], [-2.14, 3.906, 18.818], [-7.522, -1.691, 18.79], [-4.819, 1.102, 18.797], [-7.526, 1.112, 18.795], [-4.827, -1.703, 18.805], [-2.125, 1.102, 18.815], [-0.775, -0.266, 20.931], [-6.176, -0.301, 20.928], [-3.497, 2.481, 20.972], [-0.78, 2.546, 20.941], [-6.17, 2.495, 20.936], [-3.479, -0.31, 20.963]]}}, {"contact_face": "(112)", "contact_strains_percent": [3.4, -3.7], "area_angstrom2": 54.5, "formula": "Al35O63Ta8Zn54", "electron_barrier_eV": -0.07, "hole_barrier_eV": 2.57, "interface_energy_J_per_m2": -2.64, "rough_electron_barrier_at_the_opposite_face_eV": -0.45, "depth_of_the_deepest_atom_whose_bonding_differs_from_the_bulks_angstrom": 5.3, "k_mesh": [6, 4, 1], "largest_force_eV_per_angstrom": 0.112, "relaxation_settled": true, "thickest_mixed_layer_angstrom": 1.2, "contact_atoms": 43, "contact_atoms_over_3.6_angstrom_from_the_semiconductors": 19, "structure_from_the_learned_potential": {"lattice_angstrom": [[0.0, 5.61, 0.0], [-9.716, 0.0, 0.0], [-1.453, -0.99, 38.118]], "species": ["Al", "Al", "Al", "Ta", "Al", "Al", "Al", "Ta", "O", "Al", "Al", "Al", "Al", "Al", "O", "O", "O", "O", "O", "O", "Zn", "Zn", "Zn", "Zn", "Zn", "Zn", "O", "O", "O", "O", "O", "O", "Zn", "Zn", "Zn", "Zn", "Zn", "Zn", "O", "O", "O", "O", "O", "O", "Zn", "Zn", "Zn", "Zn", "Zn", "Zn", "O", "O", "O", "O", "O", "O", "Zn", "Zn", "Zn", "Zn", "Zn", "Zn", "O", "O", "O", "O", "O", "O", "Zn", "Zn", "Zn", "Zn", "Zn", "Zn", "O", "O", "O", "O", "O", "O", "Zn", "Zn", "Zn", "Zn", "Zn", "Zn", "O", "O", "O", "O", "O", "O", "Zn", "Zn", "Zn", "Zn", "Zn", "Zn", "Zn", "Zn", "Zn", "O", "O", "O", "Zn", "O", "O", "Zn", "Zn", "O", "O", "Zn", "Zn", "O", "Zn", "O", "Zn", "O", "Zn", "Zn", "O", "O", "O", "Al", "O", "Al", "Al", "O", "O", "O", "O", "Al", "Al", "Al", "O", "O", "Al", "Ta", "Al", "Al", "Al", "Ta", "Al", "Al", "Al", "Al", "Al", "Al", "Al", "Al", "Ta", "Ta", "Al", "Al", "Al", "Al", "Al", "Al", "Ta", "Ta"], "cartesian_positions_angstrom": [[-6.755, 5.495, -15.012], [-1.83, 2.89, -14.833], [-6.636, 2.768, -14.826], [-9.129, 4.11, -14.875], [-4.169, 1.448, -14.821], [-1.826, 5.538, -14.779], [-9.066, 1.311, -14.737], [-4.342, 4.264, -14.783], [-1.723, 0.471, -12.943], [-8.238, 2.841, -12.701], [-5.965, 0.386, -12.672], [-0.127, 5.346, -12.62], [-4.871, 2.809, -12.593], [-3.36, 5.541, -12.544], [-6.449, 5.601, -10.933], [-8.134, 2.786, -10.899], [-9.675, 5.56, -10.851], [-4.865, 2.876, -10.772], [-3.265, 5.588, -10.739], [-1.627, 2.837, -10.744], [-6.503, 1.874, -10.151], [-8.053, 4.662, -10.154], [-0.096, 1.865, -10.174], [-3.176, 1.915, -10.133], [-1.622, 4.615, -10.073], [-4.885, 4.702, -10.022], [-6.486, 1.868, -8.218], [-8.079, 4.671, -8.222], [-9.7, 1.858, -8.213], [-3.253, 1.869, -8.172], [-1.611, 4.692, -8.136], [-4.871, 4.682, -8.112], [-1.611, 2.793, -7.524], [-8.108, 2.802, -7.523], [-9.698, 5.616, -7.51], [-4.864, 2.787, -7.497], [-6.498, 0.015, -7.483], [-3.229, 0.014, -7.481], [-6.485, 0.007, -5.542], [-8.098, 2.808, -5.57], [-3.238, 0.003, -5.53], [-4.865, 2.805, -5.547], [0.007, 0.002, -5.556], [-1.616, 2.803, -5.562], [-8.101, 4.67, -4.89], [-0.001, 1.87, -4.896], [-4.861, 4.676, -4.893], [-6.485, 1.877, -4.888], [-1.614, 4.671, -4.898], [-3.236, 1.877, -4.892], [-8.097, 4.675, -2.929], [0.0, 1.87, -2.929], [-4.858, 4.675, -2.929], [-6.478, 1.87, -2.929], [-1.619, 4.675, -2.929], [-3.239, 1.87, -2.929], [-6.478, 0.0, -2.296], [-8.097, 2.805, -2.296], [-3.239, 0.0, -2.296], [-4.858, 2.805, -2.296], [0.0, 0.0, -2.296], [-1.619, 2.805, -2.296], [-6.478, 0.0, -0.316], [-8.097, 2.805, -0.316], [-3.239, 0.0, -0.316], [-4.858, 2.805, -0.316], [0.0, 0.0, -0.316], [-1.619, 2.805, -0.316], [-8.097, 4.675, 0.316], [0.0, 1.87, 0.316], [-4.858, 4.675, 0.316], [-6.478, 1.87, 0.316], [-1.619, 4.675, 0.316], [-3.239, 1.87, 0.316], [-8.097, 4.675, 2.296], [0.0, 1.87, 2.296], [-4.858, 4.675, 2.296], [-6.478, 1.87, 2.296], [-1.619, 4.675, 2.296], [-3.239, 1.87, 2.296], [-6.478, 0.0, 2.929], [-8.097, 2.805, 2.929], [-3.239, 0.0, 2.929], [-4.858, 2.805, 2.929], [0.0, 0.0, 2.929], [-1.619, 2.805, 2.929], [-6.475, -0.037, 4.972], [-8.104, 2.766, 5.036], [-3.235, 0.029, 4.904], [-4.859, 2.837, 4.892], [-0.012, -0.026, 4.97], [-1.619, 2.862, 4.879], [-8.11, 4.679, 5.582], [-0.081, 1.848, 5.367], [-4.794, 4.692, 5.586], [-6.418, 1.842, 5.349], [-1.678, 4.701, 5.614], [-3.227, 1.873, 5.714], [-8.101, 2.599, 7.878], [-4.585, 2.486, 7.745], [-1.856, 2.423, 7.731], [-4.799, 4.494, 7.585], [-1.661, 4.451, 7.612], [-8.112, 4.523, 7.599], [-6.42, 5.339, 8.219], [-6.4, 1.775, 8.295], [-9.76, 1.693, 8.337], [-3.228, 5.337, 8.449], [-0.071, 5.254, 8.341], [-3.234, 1.68, 8.954], [-6.442, -0.328, 10.218], [-6.398, 1.657, 10.368], [-9.703, 1.557, 10.363], [-3.23, 5.009, 10.465], [-3.192, 1.389, 10.846], [-0.092, 5.149, 10.404], [-8.065, 4.598, 10.973], [-8.096, 2.482, 11.086], [-4.943, 4.408, 11.13], [-1.666, 4.186, 11.208], [-4.89, 2.421, 11.402], [-1.468, 2.178, 11.438], [-5.05, -0.062, 12.827], [-8.006, 2.745, 12.897], [-7.546, 4.438, 12.934], [-4.83, 1.838, 13.126], [-1.421, 1.877, 13.259], [-2.23, 4.112, 13.25], [-6.784, 1.614, 13.393], [-9.673, 3.0, 13.452], [-3.076, 1.198, 13.368], [-6.542, -0.106, 13.913], [-3.723, 4.95, 13.928], [-0.715, 4.473, 14.103], [-4.687, 3.314, 14.114], [-0.451, 0.576, 14.092], [-5.118, 3.122, 15.902], [-0.252, 0.395, 16.382], [-0.32, 3.172, 16.392], [-7.555, 4.625, 16.411], [-7.532, 1.775, 16.434], [-5.119, 0.338, 16.499], [-2.73, 4.662, 16.483], [-2.73, 1.748, 16.48], [-8.532, 0.398, 18.697], [-3.71, 0.392, 18.75], [-6.134, 1.795, 18.679], [-1.286, 1.778, 18.719], [-6.141, 4.573, 18.665], [-1.292, 4.602, 18.7], [-3.718, 3.199, 18.657], [-8.585, 3.206, 18.696], [-7.13, 3.188, 20.959], [-2.302, 3.179, 20.955], [-4.718, 4.598, 20.985], [-9.605, 4.593, 20.937], [-4.721, 1.813, 20.985], [-9.57, 1.769, 20.997], [-2.312, 0.376, 21.072], [-7.154, 0.384, 21.016]]}, "structure_relaxed_in_r2scan": {"lattice_angstrom": [[0.0, 5.61, 0.0], [-9.716, 0.0, 0.0], [-1.577, -0.997, 38.239]], "species": ["Al", "Al", "Al", "Ta", "Al", "Al", "Al", "Ta", "O", "Al", "Al", "Al", "Al", "Al", "O", "O", "O", "O", "O", "O", "Zn", "Zn", "Zn", "Zn", "Zn", "Zn", "O", "O", "O", "O", "O", "O", "Zn", "Zn", "Zn", "Zn", "Zn", "Zn", "O", "O", "O", "O", "O", "O", "Zn", "Zn", "Zn", "Zn", "Zn", "Zn", "O", "O", "O", "O", "O", "O", "Zn", "Zn", "Zn", "Zn", "Zn", "Zn", "O", "O", "O", "O", "O", "O", "Zn", "Zn", "Zn", "Zn", "Zn", "Zn", "O", "O", "O", "O", "O", "O", "Zn", "Zn", "Zn", "Zn", "Zn", "Zn", "O", "O", "O", "O", "O", "O", "Zn", "Zn", "Zn", "Zn", "Zn", "Zn", "Zn", "Zn", "Zn", "O", "O", "O", "Zn", "O", "O", "Zn", "Zn", "O", "O", "Zn", "Zn", "O", "Zn", "O", "Zn", "O", "Zn", "Zn", "O", "O", "O", "Al", "O", "Al", "Al", "O", "O", "O", "O", "Al", "Al", "Al", "O", "O", "Al", "Ta", "Al", "Al", "Al", "Ta", "Al", "Al", "Al", "Al", "Al", "Al", "Al", "Al", "Ta", "Ta", "Al", "Al", "Al", "Al", "Al", "Al", "Ta", "Ta"], "cartesian_positions_angstrom": [[-6.672, 5.401, -14.996], [-1.783, 2.836, -14.84], [-6.596, 2.7, -14.762], [-9.076, 4.053, -14.88], [-4.136, 1.352, -14.819], [-1.75, 5.476, -14.754], [-8.943, 1.242, -14.787], [-4.261, 4.172, -14.807], [-1.695, 0.379, -12.943], [-8.373, 2.677, -12.643], [-6.085, 0.507, -12.65], [-0.012, 5.476, -12.62], [-4.701, 2.766, -12.577], [-3.38, 5.595, -12.552], [-6.436, 5.617, -10.908], [-8.131, 2.83, -10.846], [-9.696, 5.542, -10.808], [-4.849, 2.88, -10.762], [-3.26, 5.566, -10.738], [-1.639, 2.792, -10.667], [-6.5, 1.901, -10.163], [-8.047, 4.693, -10.144], [-0.077, 1.846, -10.16], [-3.197, 1.871, -10.111], [-1.618, 4.598, -10.093], [-4.88, 4.708, -10.031], [-6.484, 1.87, -8.215], [-8.076, 4.678, -8.195], [-9.699, 1.85, -8.182], [-3.263, 1.856, -8.141], [-1.615, 4.684, -8.126], [-4.871, 4.681, -8.106], [-1.614, 2.789, -7.538], [-8.105, 2.806, -7.531], [-9.703, 5.606, -7.508], [-4.87, 2.792, -7.499], [-6.492, 0.022, -7.488], [-3.228, -0.001, -7.477], [-6.483, 0.006, -5.534], [-8.097, 2.805, -5.563], [-3.238, -0.003, -5.518], [-4.865, 2.802, -5.538], [0.007, -0.004, -5.543], [-1.616, 2.798, -5.559], [-8.098, 4.668, -4.894], [-0.0, 1.868, -4.902], [-4.861, 4.673, -4.895], [-6.485, 1.875, -4.891], [-1.613, 4.664, -4.901], [-3.235, 1.874, -4.898], [-8.097, 4.675, -2.929], [0.0, 1.87, -2.929], [-4.858, 4.675, -2.929], [-6.478, 1.87, -2.929], [-1.619, 4.675, -2.929], [-3.239, 1.87, -2.929], [-6.478, 0.0, -2.296], [-8.097, 2.805, -2.296], [-3.239, 0.0, -2.296], [-4.858, 2.805, -2.296], [0.0, 0.0, -2.296], [-1.619, 2.805, -2.296], [-6.478, 0.0, -0.316], [-8.097, 2.805, -0.316], [-3.239, 0.0, -0.316], [-4.858, 2.805, -0.316], [0.0, 0.0, -0.316], [-1.619, 2.805, -0.316], [-8.097, 4.675, 0.316], [0.0, 1.87, 0.316], [-4.858, 4.675, 0.316], [-6.478, 1.87, 0.316], [-1.619, 4.675, 0.316], [-3.239, 1.87, 0.316], [-8.097, 4.675, 2.296], [0.0, 1.87, 2.296], [-4.858, 4.675, 2.296], [-6.478, 1.87, 2.296], [-1.619, 4.675, 2.296], [-3.239, 1.87, 2.296], [-6.478, 0.0, 2.929], [-8.097, 2.805, 2.929], [-3.239, 0.0, 2.929], [-4.858, 2.805, 2.929], [0.0, 0.0, 2.929], [-1.619, 2.805, 2.929], [-6.465, -0.009, 4.946], [-8.095, 2.867, 4.88], [-3.229, 0.003, 4.919], [-4.867, 2.806, 4.902], [-0.013, 0.001, 4.942], [-1.599, 2.823, 4.887], [-8.107, 4.718, 5.624], [0.013, 1.878, 5.504], [-4.823, 4.677, 5.592], [-6.496, 1.872, 5.465], [-1.635, 4.676, 5.616], [-3.22, 1.865, 5.653], [-8.096, 2.403, 7.685], [-4.682, 2.458, 7.784], [-1.736, 2.383, 7.762], [-4.817, 4.459, 7.601], [-1.634, 4.407, 7.63], [-8.105, 4.431, 7.634], [-6.457, 5.293, 8.283], [-6.397, 1.726, 8.483], [-9.747, 1.616, 8.518], [-3.219, 5.266, 8.44], [-0.027, 5.195, 8.4], [-3.225, 1.634, 8.85], [-6.449, -0.416, 10.294], [-6.407, 1.597, 10.468], [-9.681, 1.499, 10.464], [-3.217, 4.975, 10.468], [-3.2, 1.37, 10.761], [-0.091, 5.055, 10.515], [-8.057, 4.507, 11.053], [-8.089, 2.41, 11.22], [-4.922, 4.357, 11.175], [-1.68, 4.135, 11.277], [-4.839, 2.368, 11.468], [-1.504, 2.096, 11.5], [-5.024, -0.113, 12.863], [-7.996, 2.69, 13.0], [-7.551, 4.388, 13.066], [-4.792, 1.789, 13.194], [-1.418, 1.763, 13.288], [-2.219, 4.083, 13.301], [-6.75, 1.58, 13.49], [-9.691, 2.898, 13.524], [-3.066, 1.144, 13.511], [-6.492, -0.143, 13.982], [-3.703, 4.925, 13.978], [-0.702, 4.379, 14.18], [-4.653, 3.275, 14.186], [-0.46, 0.482, 14.148], [-5.121, 3.047, 15.934], [-0.276, 0.307, 16.449], [-0.345, 3.111, 16.499], [-7.591, 4.547, 16.545], [-7.567, 1.656, 16.543], [-5.155, 0.25, 16.587], [-2.764, 4.588, 16.608], [-2.774, 1.633, 16.564], [-8.554, 0.319, 18.783], [-3.767, 0.309, 18.846], [-6.17, 1.727, 18.784], [-1.322, 1.7, 18.829], [-6.178, 4.492, 18.786], [-1.323, 4.512, 18.81], [-3.758, 3.11, 18.754], [-8.619, 3.127, 18.807], [-7.196, 3.101, 21.081], [-2.365, 3.111, 21.07], [-4.765, 4.515, 21.117], [-9.65, 4.53, 21.051], [-4.776, 1.719, 21.095], [-9.612, 1.694, 21.112], [-2.36, 0.306, 21.196], [-7.195, 0.307, 21.133]]}}], "notes_on_the_results": {"notes": ["in cells 1 and 2 one or more of the contact's atoms have at least four O neighbours, as in their oxide, which the mixed layer's thickness can miss; the barrier is that of this reacted interface", "in cells 1 and 2 the two interfaces together hold much more O than the semiconductor's formula gives, as the search could add and remove atoms; a real contact with less O to draw on could have another barrier", "at electron barriers under 0.37 eV the Fermi level is inside r²SCAN's own conduction band, whose electrons may hold the barrier up", "a negative interface energy may mean that the two crystals gain by reacting, or may come from where a free chemical potential was put in its range. The barrier is that of the arrangements found, and another search could give a different one", "the search could add or remove atoms at the chemical potentials given, as if from a reservoir, and the interface energy includes what that gained; had the two crystals been their only source, with pure elements left over, the same cells would give −0.14 J/m², or less if those elements reacted in turn"]}, "run_times": ["structure search with the learned potential PET-MAD, 2 runs (129 to 160 atoms): 831 to 974 s each on 16 vCPUs (AMD EPYC).", "r²SCAN relaxation in our DFT code, 2 runs (129 to 160 atoms): 396 to 479 s each on 16 vCPUs (Intel Xeon).", "r²SCAN single point in our DFT code (129 atoms): 617 s on 16 vCPUs (Intel Xeon).", "r²SCAN single point in our DFT code (160 atoms): 385 s on 16 vCPUs (Intel Xeon)."]}